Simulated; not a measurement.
{"property": "capture of carriers at a defect's level", "host": "crystalline InGaZnO₄, with Ga and Zn ordered in rows", "formula": "InGaZnO4", "space_group": "P2/m", "defect": "Mg on a site of Zn next to Zn on a site of Ga", "symbol": "Mg_Zn–Zn_Ga", "level": "(0/-1)", "series": ["Capture at the levels of Mg_Zn–Zn_Ga in crystalline InGaZnO₄, with Ga and Zn ordered in rows", "Capture at the (0/-1) level of Mg_Zn in crystalline InGaZnO₄, with Ga and Zn ordered in rows, alone and with a neighbouring defect", "Capture at the (0/-1) level of Zn_Ga in crystalline InGaZnO₄, with Ga and Zn ordered in rows, alone and with a neighbouring defect"], "method": "Every value is calculated by DFT, and not measured, in our plane-wave PAW DFT code. Each is under its method's name: the screened hybrid HSE06; DD-r²SCAN, which is r²SCAN with a share of 1/ε∞ = 0.247 of unscreened exact exchange; the middle-range hybrid HISS; or plain r²SCAN, whose gap is too narrow. The cell has 168 sites, on r²SCAN's lattice, with one mean-value k-point and smooth cutoffs centred on 510 eV (HSE06 and HISS) and 540 eV (DD-r²SCAN and r²SCAN). Each charge's start came from a search of many sites, shapes and spins in r²SCAN and HSE06, on an earlier build. HSE06 relaxed those starts. To find two states that a downhill path joins, one charge's structure is then given the other charge and relaxed. Each method relaxed both states at those spins, and followed each along the line through the minima, with closed shells kept unpolarised. Lower electronic states were searched for at both minima's structures, and not at the other points. The points take a looser SCF tolerance than the default, which moved a test's energy by under 0.2 meV. Where the carrier leaves its orbital on the defect, the difference of the two curves is extended as a straight line. Levels have Kumagai and Oba's correction (Phys. Rev. B 89, 195205), and count from that method's own band edges. The ions beyond the cell are added, as a second vibration that a point charge displaces, to the relaxation energies, Huang–Rhys factors, light, barriers and cross-sections. Cross-sections follow Alkauskas, Yan and Van de Walle (Phys. Rev. B 90, 075202), on each method's anharmonic curves. All take HSE06's electron–phonon coupling with the bands within 26 meV of the edge, uncorrected for the cell's charge, and a point charge's Sommerfeld factor at HSE06's harmonic mean mass. That analysis is by our own code. There is no spin–orbit coupling, dispersion term, vibrational entropy or narrowing of the gap by vibrations.", "lab_check": {"result": "This kind missed most of the marks that were set before it was compared with measurements. Only its levels passed. The figures are HSE06's, mostly for Si, Ge and GaN, and no gate oxide or silicon nitride was checked.", "levels": "Passed in HSE06 and DD-r²SCAN, and missed in the other two. 55 of 57 were found, and missed by 0.13 eV on average (10% of the gap), and by up to 0.67. DD-r²SCAN's missed by 0.13, HISS's by 0.18 and r²SCAN's by 0.28. Differences within a host missed by 0.14 eV, which is 90% of their mean size, though those over 0.2 eV had the right sign in 93% of pairs. The only three in oxides (Ga₂O₃ and ZnO) were all about 0.4 eV too shallow (34 to 71% of their depth). HSE06's gaps of GaN and AlN are 8% too narrow, and the other hybrids' 5 to 16% too wide. Oxides' gaps may be further off.", "relaxation_energies": "Missed. 20 were too large by 0.17 eV on average (53% of the measured mean), as an offset and not a factor, and the other hybrids' were larger still. In GaN about 0.07 eV of that comes from how the measured ones are defined. Changes within a host were good to 28%, and those over 0.1 eV had the right sign in 96% of pairs. Ten phonon energies were 37% too low, largely as they leave out the ions beyond the cell.", "light": "Missed. All 16 energies were too low, by 0.45 eV on average (17%; DD-r²SCAN's missed by 12% and HISS's by 11%) and by up to 1.3 in ZnO, though changes over 0.2 eV within a host all had the right sign. Ten widths in GaN were within 11% on average, but their order was unreliable.", "cross_sections": "Missed badly. 30 of 44 got a value. The 16 that release under three times their relaxation energy were off by a median factor of 10, and by up to 10⁵. The other 14 were off by a median factor of about 6,000, and by up to 10¹⁰ or more, nearly all too low, as were all 7 at attractive centres.", "barriers": "Missed. The cross-sections' own had a value for only 11, which missed by 0.02 eV on average, or as much as their size. Of the 16 classical barriers on the curves, 8 were under 0.1 eV, and the rest were 0.12 to 2.3 eV. So a high barrier or a small cross-section here doesn't show that the real capture is slow."}, "known_error": "A random sample, of 69 levels of 25 defects, was repeated in HSE06 in a cell about twice as large, at one k-point. In gaps over 2 eV the levels moved by 0.3% of the gap on average, the relaxation energies by 1.5% of their mean and the barriers by 5% of theirs. In narrower gaps those were 1.3%, 7% and 27%, the last mostly in a few cases. Cross-sections typically moved under twofold, but at worst by over 10⁵ (in Ge). By the later, fuller set of those repeats, about one in nine distances between the minima, and one in seven Huang–Rhys factors, moved by 10% or more. Searching 26 crossings in all coordinates changed their barriers by about 20% of their mean, and lowered 5 by over 0.1 eV. In a small cell, VASP's HSE06 repeated 172 sums of the two relaxation energies to 0.3% of their mean in the wider gaps, and to 0.5% in the narrower. In one more it ended in another electronic state, and was 55% higher. A barrier that rests on an extended curve is rough. Searching 61 defects again, with three times the random moves, found a lower state at 7 of their 183 stable charges (4%).", "definitions": "Q is the mass-weighted distance along the straight line from the higher charge's minimum (x = 0) to the lower's (x = 1). A charge's relaxation energy is its energy at the other's structure above its own minimum. Its phonon energy is from the cell's curvature along Q about that minimum, and its Huang–Rhys factor counts the phonons in its relaxation. A barrier on the curves is the least classical energy at which the two states meet, with the carrier at its band's edge. Tunnelling or a crossing off the line can make a real activation energy far lower, and a repulsive centre's field adds to it. Marcus's is (released − λ)²/4λ, for the mean relaxation energy λ, where the two are within twofold. A capture is inverted if it releases more than the final charge's relaxation energy. Light's energies are vertical ones, between the level and that band's edge. They're given where they lie in the gap and both charges keep the carrier on the defect, and don't show that it glows. A width is at half height, for a Gaussian. It takes one vibration along the line for all those in the cell, and so is narrower than they would give wherever soft and stiff ones both take part. A cross-section is for direct capture by many phonons alone, into one final structure, and is the coefficient over √(3kT/m), with the density-of-states mass. It leaves out capture through excited or hydrogen-like states, other vibrations, Auger capture and light, so a real one can be far larger. The carrier is taken to be in its band, though many oxides trap holes by themselves. A host's atom between the sites, with an empty site beside it, has sometimes just swung aside by about 1 Å, with its bonds whole. A small v is a vacancy.", "notes_with_values_in_HSE06_unless_they_name_another_method": ["Some of these results are doubtful; see the notes after them."], "band_gap_eV": {"HSE06": 3.02, "DD-r²SCAN": 4.08, "HISS": 4.04, "r²SCAN": 1.79}, "level_above_valence_band_eV": {"HSE06": 0.64, "DD-r²SCAN": 1.27, "HISS": 1.15, "r²SCAN": 0.19}, "distance_between_the_minima_u½Å": {"HSE06": 2.61, "DD-r²SCAN": 2.87, "HISS": 2.9, "r²SCAN": 1.11}, "longest_move_of_an_atom_Å": {"HSE06": 0.14, "DD-r²SCAN": 0.16, "HISS": 0.16, "r²SCAN": 0.1}, "part_of_each_relaxation_energy_from_ions_beyond_the_cell_eV": 0.26, "states": [{"charge": 0, "net_spin_μB": 1, "structure_in_HSE06": "One Mg lies on a 5-fold site of Zn, with 5 O at 1.95 to 2.10 Å. One Zn lies on a 5-fold site of Ga, with 4 O at 1.94 to 1.99 Å. Those two atoms are 3.30 Å apart.", "relaxation_is_a_rough_one_from_an_extended_curve_in": "HSE06 and r²SCAN", "relaxation_energy_eV": {"HSE06": 0.7, "DD-r²SCAN": 0.92, "HISS": 1.07, "r²SCAN": 0.37}, "phonon_energy_meV": {"HSE06": 27, "DD-r²SCAN": 28, "HISS": 30, "r²SCAN": 27}, "Huang_Rhys_factor": {"HSE06": 20.0, "DD-r²SCAN": 27.0, "HISS": 31.0, "r²SCAN": 7.7}}, {"charge": -1, "net_spin_μB": 0, "structure_in_HSE06": "One Mg lies on a 5-fold site of Zn, with 5 O at 1.95 to 2.13 Å. One Zn lies on a 5-fold site of Ga, with 5 O at 1.98 to 2.34 Å. Those two atoms are 3.13 Å apart.", "relaxation_energy_eV": {"HSE06": 1.08, "DD-r²SCAN": 1.23, "HISS": 1.32, "r²SCAN": 0.42}, "phonon_energy_meV": {"HSE06": 33, "DD-r²SCAN": 33, "HISS": 34, "r²SCAN": 33}, "Huang_Rhys_factor": {"HSE06": 29.0, "DD-r²SCAN": 33.0, "HISS": 35.0, "r²SCAN": 8.6}}], "electron_capture": {"reaction": "Mg_Zn–Zn_Ga(0) + e⁻ → Mg_Zn–Zn_Ga(-1)", "centre": "neutral", "energy_released_eV": {"HSE06": 2.38, "DD-r²SCAN": 2.81, "HISS": 2.9, "r²SCAN": 1.6}, "Marcus's_barrier_eV": {"HSE06": 0.63, "DD-r²SCAN": 0.7, "HISS": 0.61, "r²SCAN": 0.92}, "emitted_light_eV": {"HSE06": 1.31, "DD-r²SCAN": 1.58, "HISS": 1.58, "r²SCAN": 1.18}, "its_width_at_0_K_eV": {"HSE06": 0.51, "DD-r²SCAN": 0.52, "HISS": 0.54, "r²SCAN": 0.37}, "absorbed_light_that_frees_the_carrier_eV": {"DD-r²SCAN": 3.73, "HISS": 3.97}, "doubts_on_the_cross_section": "The coupling along the line is very weak, as it is where symmetry forbids it, so other vibrations, or a band just past the edge, may carry the capture.", "direct_multiphonon_cross_section_at_300_K_cm²": {"HSE06": 1.8e-21, "DD-r²SCAN": 6.2e-23, "HISS": 8.8e-23, "r²SCAN": 2.2e-23}, "its_range_among_the_hybrids_in_decades": 1.5, "in_HSE06": {"coupling_eV_per_u½Å": 0.0032, "coupling_taken_at": "Mg_Zn–Zn_Ga(0)", "Sommerfeld_factor_at_300_K": 1.0, "coefficient_at_300_K_cm³_per_s": 4.3e-14, "cross_section_cm²": {"150 K": 1.2e-22, "450 K": 1.3e-20}, "its_activation_energy_near_300_K_eV": 0.12}}, "hole_capture": {"reaction": "Mg_Zn–Zn_Ga(-1) + h⁺ → Mg_Zn–Zn_Ga(0)", "centre": "attractive", "energy_released_eV": {"HSE06": 0.64, "DD-r²SCAN": 1.27, "HISS": 1.15, "r²SCAN": 0.19}, "barrier_rests_on_an_extended_curve_in": "HSE06, DD-r²SCAN, HISS and r²SCAN", "barrier_on_the_curves_eV": {"HSE06": 0.0, "DD-r²SCAN": 0.02, "HISS": 0.0, "r²SCAN": 0.02}, "Marcus's_barrier_eV": {"HSE06": 0.02, "DD-r²SCAN": 0.01, "HISS": 0.0, "r²SCAN": 0.03}, "emitted_light_eV": {"DD-r²SCAN": 0.35, "HISS": 0.08}, "absorbed_light_that_frees_the_carrier_eV": {"HSE06": 1.71, "DD-r²SCAN": 2.5, "HISS": 2.46, "r²SCAN": 0.61}, "doubts_on_the_cross_section": "A value over 2.1e-14 cm² passes what s-wave scattering allows at 300 K, so it only shows that the capture is very fast.", "direct_multiphonon_cross_section_at_300_K_cm²": {"HSE06": 2.9e-13, "DD-r²SCAN": 1.8e-13, "HISS": 3.4e-13, "r²SCAN": 3.1e-14}, "its_range_among_the_hybrids_in_decades": 0.3, "in_HSE06": {"coupling_eV_per_u½Å": 0.023, "coupling_taken_at": "Mg_Zn–Zn_Ga(0)", "Sommerfeld_factor_at_300_K": 18.0, "coefficient_at_300_K_cm³_per_s": 2.4e-06, "cross_section_cm²": {"150 K": 6.6e-13, "450 K": 1.7e-13}, "its_activation_energy_near_300_K_eV": -0.03}}, "agreement_between_methods": {"the_level_lies": {"in the gap's lower half": "HSE06, DD-r²SCAN, HISS and r²SCAN"}, "the_lower_barrier_on_the_curves_is": {"the hole's": "HSE06, DD-r²SCAN, HISS and r²SCAN"}, "the_electron's_capture_is": {"inverted": "HSE06, DD-r²SCAN, HISS and r²SCAN"}, "the_hole's_capture_is": {"not inverted": "HSE06 and r²SCAN", "inverted": "DD-r²SCAN and HISS"}, "range_of_λ_among_the_hybrids_as_percent_of_its_mean": 29}, "atoms_in_HSE06": {"orbital_that_takes_the_carrier": "By Löwdin's projections at x = 0.5 and one k-point, which can make like atoms differ, it has 58% on O8 (mostly p) and 8% on O3 (mostly p), and 3% on the half of the atoms that is furthest from the defect.", "bonds_and_near_distances_that_change_most_Å_from_0_to_-1": ["O8–Zn1 2.545 → 2.338", "O8–Zn2 2.077 → 1.952", "Ga1–O8 1.943 → 1.845", "O8–Mg1 2.038 → 1.949", "O1–Zn1 1.937 → 2.020", "In1–O10 2.219 → 2.271"], "columns": "atom | place at x = 0, in Å from the defect's middle | move to x = 1, in Å | moments at x = 0 and 1, in μB | Bader charges likewise", "nearest_atoms": ["Mg1 | 0.00 -1.00 -1.31 | 0.00 0.09 0.01 | 0.01 0.00 | 1.75 1.75", "Zn1 | 0.00 1.00 1.31 | 0.02 0.01 -0.14 | 0.02 0.00 | 1.34 1.35", "O1 | 0.02 1.01 3.25 | 0.00 0.00 -0.05 | 0.01 0.00 | -1.31 -1.31", "O2 | 1.74 -1.85 -1.06 | -0.01 0.01 -0.01 | 0.00 0.00 | -1.43 -1.42", "O3 | 1.63 1.94 0.70 | 0.07 0.04 0.07 | 0.07 0.00 | -1.29 -1.33", "O4 | -1.75 -1.92 -1.16 | 0.00 0.02 0.00 | 0.00 0.00 | -1.42 -1.42", "O5 | -1.63 2.02 0.83 | -0.03 0.02 0.06 | 0.01 0.00 | -1.32 -1.33", "O6 | 0.07 -0.92 0.79 | 0.00 -0.05 0.04 | 0.03 0.00 | -1.37 -1.38", "O7 | -0.03 -0.91 -3.31 | 0.00 -0.04 -0.01 | 0.03 0.00 | -1.37 -1.38", "O8 | 0.09 1.03 -1.24 | -0.03 0.00 0.07 | 0.74 0.00 | -0.91 -1.43", "Ga1 | 1.76 2.02 -1.29 | -0.11 -0.06 0.04 | 0.00 0.00 | 2.00 1.99", "Zn2 | -1.74 2.01 -1.34 | 0.10 -0.05 0.01 | 0.01 0.00 | 1.36 1.36", "In1 | -0.01 0.99 -4.35 | 0.01 0.01 0.10 | 0.00 0.00 | 1.97 1.97", "O9 | -1.67 1.93 -3.33 | -0.03 0.02 -0.02 | 0.02 0.00 | -1.30 -1.31", "O10 | -1.67 0.04 -5.47 | 0.01 0.01 0.01 | 0.00 0.00 | -1.33 -1.34"]}, "curves_in_HSE06": {"columns": "x | Q in u½Å | the cell's energy in eV above its own minimum, of Mg_Zn–Zn_Ga(0) | of Mg_Zn–Zn_Ga(-1). Brackets mark a point that the curve leaves out, as one charge's electrons are changing their state there or before it, and a dash one that wasn't obtained.", "points": ["-2.04 | -5.33 | 2.596 | 6.351", "-1.50 | -3.91 | 1.399 | 4.531", "-0.99 | -2.58 | 0.605 | 2.996", "-0.51 | -1.32 | 0.155 | 1.780", "0.00 | 0.00 | 0.000 | 0.815", "0.25 | 0.65 | 0.035 | 0.467", "0.50 | 1.30 | 0.132 | 0.212", "0.75 | 1.96 | 0.261 | 0.054", "1.00 | 2.61 | (0.381) | 0.000", "1.40 | 3.66 | (0.627) | 0.149", "1.81 | 4.72 | – | 0.612", "2.21 | 5.76 | – | 1.414", "2.61 | 6.82 | – | 2.617"]}, "host_crystal": {"primitive_cell_Å": ["6.6346 0.0248 0.0275", "-1.6479 2.8543 0.0000", "1.6985 0.9806 8.6074"], "supercell_matrix": [[-2, -3, 1], [0, 3, -1], [-1, -3, -1]], "nearest_image_Å": 13.2, "means_over_directions_in_r²SCAN": {"optical_permittivity": 4.05, "static_permittivity": 11.9, "mean_longitudinal_optical_phonon_meV": 70}, "masses_of_one_band_and_valley_in_HSE06": {"electron": {"density_of_states": 0.25, "harmonic_mean": 0.25}, "hole": {"density_of_states": 2.1, "harmonic_mean": 1.7}}}, "notes_on_the_results": {"notes_with_values_in_HSE06_unless_they_name_another_method": ["In DD-r²SCAN the carrier changes its orbital on the defect between the minima. The curves keep to one orbital, so barriers beyond that change are less sure."]}, "run_times": ["HSE06 relaxation and search for lower electronic states in our DFT code, 3 runs (168 atoms): 24 to 31 s each on one H100.", "HSE06 in our DFT code: both charges' relaxations, the points of both curves, and the searches for lower electronic states (168 atoms): 202 s on one H100.", "HSE06 relaxation of the perfect supercell, and band edges in the primitive cell, in our DFT code (168 atoms): 20 s on one H200.", "HSE06 electron–phonon couplings with the band edges in our DFT code (168 atoms): 172 s on one H100.", "DD-r²SCAN in our DFT code: both charges' relaxations, the points of both curves, and the searches for lower electronic states (168 atoms): 275 s on one H100.", "DD-r²SCAN relaxation of the perfect supercell, and band edges in the primitive cell, in our DFT code (168 atoms): 27 s on one H200.", "HISS in our DFT code: both charges' relaxations, the points of both curves, and the searches for lower electronic states (168 atoms): 269 s on one H100.", "HISS relaxation of the perfect supercell, and band edges in the primitive cell, in our DFT code (168 atoms): 41 s on one H200.", "r²SCAN in our DFT code: both charges' relaxations, the points of both curves, and the searches for lower electronic states (168 atoms): 862 s on 32 vCPUs (Intel Xeon 6975P-C).", "r²SCAN relaxation of the perfect supercell, and band edges in the primitive cell, in our DFT code (168 atoms): 18 s on 32 vCPUs (AMD EPYC)."]}